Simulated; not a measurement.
{"formula": "C6H4Ag2N8", "space_group": "Pna2_1", "property": "point defect", "of": {"defect": "C vacancy", "site": ["C", "4a", 0.1543, 0.9729, 0.1542]}, "method": {"name": "HSE06 supercell at one k-point, with the atoms held where r²SCAN+rVV10 left them after a search in PBEsol, and corrected for its size", "program": "VASP 6.6.1, with our DFT code for the band gap and the permittivities, and pydefect 0.10.1 for the correction"}, "notes": ["VASP then ran HSE06 on one of the defect's structures and on the perfect cell, with the atoms held. Those are the states that were stable in r²SCAN or might become so, and the hybrid hasn't tested any other charge. The valence-band top is the perfect cell's highest level, moved by r²SCAN's step from its k-point to the true top, and the gap of 2.8 eV is HSE06's by our DFT code.", "Only the nearest neighbours are listed, so longer bonds may be left out.", "The remaining notes are on the crystal's structure and ground state.", "r²SCAN makes azides too stable beside N₂. So an azide can seem stable though the real one would release energy by giving off N₂.", "The gap in r²SCAN+rVV10 is typically 20 to 30% too narrow, by our tests."], "caution": "Some of these results are doubtful; see the notes after them.", "values": {"host_band_gap_eV": 2.84, "stable_charges": [0], "transition_levels": []}, "structure": {"cell": {"a": 12.65, "b": 3.493, "c": 19.871}, "sites": [["Ag", "4a", 0.1447, 0.1579, 0], ["Ag", "4a", 0.15, 0.7929, 0.3896], ["C", "4a", 0.1386, 0.6438, 0.6753], ["C", "4a", 0.1427, 0.3927, 0.7907], ["C", "4a", 0.1543, 0.9729, 0.1542], ["C", "4a", 0.1883, 0.7113, 0.6145], ["C", "4a", 0.1969, 0.9052, 0.2173], ["C", "4a", 0.1964, 0.4846, 0.7281], ["N", "4a", 0.0079, 0.6694, 0.0359], ["N", "4a", 0.0194, 0.2742, 0.8595], ["N", "4a", 0.0374, 0.3787, 0.7966], ["N", "4a", 0.0693, 0.305, 0.5036], ["N", "4a", 0.1101, 0.2265, 0.8917], ["N", "4a", 0.1491, 0.2803, 0.4725], ["N", "4a", 0.1889, 0.2986, 0.8491], ["N", "4a", 0.2103, 0.1219, 0.1032], ["H", "4a", 0.0558, 0.7122, 0.6817], ["H", "4a", 0.0734, 0.8957, 0.1426], ["H", "4a", 0.1461, 0.8384, 0.573], ["H", "4a", 0.1472, 0.7795, 0.2559]], "relaxed_in": "r²SCAN+rVV10", "starting_structure": "a measured one from the Crystallography Open Database"}, "ground_state": {"method": "r²SCAN+rVV10", "program": "our DFT code", "energy_above_hull_meV_per_atom": 359, "magnetic_order": "none"}, "notes_on_the_results": {"notes": ["Charges from +2 to −2 were calculated, in a supercell of 240 atoms whose images lie 10.5 Å apart. There, at one mean-value k-point, away from Γ, VASP relaxed twelve defect structures with PBEsol, and then, with r²SCAN+rVV10, the best at each charge that the defect held. A relaxation stops, often at its first step in the second functional, once it is predicted to gain under 4 meV more in the first or 8 meV in the second, and that gain is counted. One that runs out of steps may have up to 50 meV left. The size correction (after Kumagai and Oba) uses a static permittivity taken as 4.9 to 6.0 by axis. In our DFT code's perturbation theory with r²SCAN a polar vibration is too near zero in frequency to fix the permittivity, and that vibration is taken as real and very soft. Of three sites it is on the one that is lowest at a charge of 0, by 2.06 and 2.13 eV in PBEsol. Its other charges were started only there, and on another site its levels may differ. Of the six sites that C has, only three were calculated.", "The defect is neutral at every Fermi level, with no level found in the gap. No positive state was found to be stable in the gap. No negative state was found to be stable in the gap.", "Counting from the valence-band top, the study from r²SCAN+rVV10's energies, in the same gap, has no level in the gap.", "At a charge of 0, one H atom nearby moves 2.0 Å, into the empty site, and then has 1 C at 1.10 Å, while one other H atom moves 1.5 Å, and 3 atoms have between them formed 1 C–H bond of 1.10 Å and 1 C–N bond of 1.47 Å.", "HSE06 often makes so wide a gap too narrow, by a few tenths of an eV or, in the widest, by over 2 eV, so levels may lie further from one edge or both than is given, and one just inside the true gap may be missed.", "The remaining notes are on the crystal's structure and ground state.", "Its volume ends 5% smaller than in the measured structure from which it began."], "on_the_method": {"known_error": "This sort of defect wasn't checked systematically, but donors' levels deeper than 0.1 eV were 0.3 eV from measured ones on average, and anion vacancies' 0.5 eV."}}, "run_times": {"this_property": ["Our DFT code, r²SCAN single point, 2 runs (80 atoms): 19 s (12 k-points) and 85 s (54 k-points) on 16 vCPUs (Intel Xeon).", "Our DFT code, r²SCAN single point with band energies, 3 runs (80 atoms): from 30 s (12 k-points, bands at 8 k-points) to 48 s (24 k-points, bands at 4 k-points) on 16 vCPUs (Intel Xeon), summing to 2.0 min.", "Our DFT code, HSE06 single point with band energies (80 atoms, 10 k-points, bands at 2 k-points): 6.5 min on 32 vCPUs (Intel Xeon).", "Our DFT code, r²SCAN DFPT Γ-point phonons, permittivity and Born charges with their ground state (80 atoms, 20 k-points, further k-points of its own for the field's response): 26 min on 16 vCPUs (Intel Xeon).", "pydefect, finite-size charge corrections, 11 runs: 3 to 5 s each on 4 vCPUs (AMD EPYC), summing to 43 s.", "Its runs, timed or not, include those on the perfect crystal, and the semilocal search for the defect's structures."]}}